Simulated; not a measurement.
{"material": "amorphous SiO₂/largely crystalline HfO₂ with an oxide layer of 75% Li and 25% Na", "family": "dipole layers between amorphous silica and largely crystalline hafnia", "design": {"dopant": "Li", "codopant": "Na", "share": 25}, "added_cations_1e14_per_cm2": {"Li": 5.44, "Na": 1.81}, "method": "Learned potentials made this structure. NEP89 quenched the two films, and PET-MAD relaxed them, and then, with every mass set to 25 u, melted the middle of the stack at 5000 K, held it at 3200 K for 4.5 ps, cooled it to 1400 K in 9 ps and then to 100 K, and relaxed it. r²SCAN at 500 eV (PAW, Γ point, dipole correction) then relaxed it for up to 12 steps, towards 0.12 eV/Å. Atoms tagged 0 stayed where the potentials put them, and those tagged 2 moved as one body. The undoped stacks' and crystalline oxides' values were calculated beforehand in the DFT code, with the same PAW files. A threshold shift is the vacuum step of a blank, which is the same stack with a layer of HfO₂, less this stack's.", "check_against_measurements": "This method missed its check: for six elements, differences between mean shifts were 0.32 V off, where 0.25 was allowed and predicting no change gives 0.44. That supports a large change's direction, and not its size. The other quantities are unchecked. No measured shift was compared for Li. No measured shift was compared for Na.", "limits": "There is no silicon channel, gate metal or fixed charge, and the layer was put at the interface by hand. The potentials have no explicit long-range electrostatics. PET-MAD's energies favour large dipoles more than r²SCAN's do, so it probably exaggerates differences between layers. The slab's free faces can set its gap. The melt's height is fixed by an assumed volume for each oxide, which the added thickness mostly repeats.", "note": "This is one small glass. Its step scatters from glass to glass by 0.6 to 1.2 V, depending on the layer, so only the mean of many is a prediction. A state's shares are as the DFT code divides it among the atoms, and another division would give other shares.", "zero_of_the_shifts": "The blank only adds HfO₂ to HfO₂, which should shift nothing, yet its vacuum step lies 0.26 ± 0.05 V from that of the stack with no layer, for an unknown cause. So the zero of these shifts is unsure by about that much, and those from the blank were mostly more negative than the measured ones.", "threshold_shift_of_all_cells_V": {"mean": -1.028, "standard_error": 0.078, "cells": 127, "mean_from_the_stack_with_no_layer": -0.762}, "r2SCAN": {"vacuum_step_hafnia_less_silica_eV": 0.089, "slab_gap_eV": 3.887, "highest_filled_state_shares": {"Si": 0.01, "O": 0.92, "Hf": 0.06, "Li": 0.02, "Na": 0.0}, "lowest_empty_state_shares": {"Si": 0.25, "O": 0.68, "Hf": 0.01, "Li": 0.03, "Na": 0.03}, "threshold_shift_V": -1.616, "largest_force_left_eV_per_angstrom": 0.042, "dopants": {"Li": {"effective_coordination_number": 2.91, "oxygen_bond_angstrom": 1.969, "share_of_its_oxygens_on_Si": 0.6, "share_of_its_oxygens_on_Hf": 0.47}, "Na": {"effective_coordination_number": 3.96, "oxygen_bond_angstrom": 2.352, "share_of_its_oxygens_on_Si": 0.67, "share_of_its_oxygens_on_Hf": 0.44}}, "Si_O_Si_bridges": 45, "oxygens_on_one_Si": 6, "O_O_bonds": 0}, "structure_from_the_learned_potentials": {"cell_angstrom": [10.5, 10.5, 28.0], "elements": "Si Si O O Si O Si O Si Si O O O O O O Si O O Si O O Si O O O O O Si O O O O Si O O Si Si O O Si O Si Si O O Si Si O O O O O O Si O O O O O O O Si O O Si O Si Si O O Si O O O Hf Hf O Hf Hf O Hf Hf O O O O O O Hf O O O O O O O O O Hf Hf O O O Hf Hf O O O Hf O O O O Hf O Hf O O Hf Hf O Hf Hf Hf Hf O O O O O Hf O Hf O O O O O Hf O O O Hf Li Na Li Li Na O O O Li Li O Li", "tags": "101011110001111000100001101100000001100111100011101010011100011000010001112212221112122122111221222121121112122221211122121121211122221121211122111111111111", "positions_angstrom": [[2.179, 6.458, 13.671], [3.743, 7.962, 6.367], [8.332, 6.676, 12.754], [6.683, 7.696, 8.262], [9.801, 6.322, 12.102], [1.353, 8.034, 9.59], [6.543, 10.062, 12.259], [2.696, 5.619, 9.415], [7.82, 4.75, 7.42], [2.595, 2.684, 7.696], [5.491, 1.182, 6.533], [4.778, 3.25, 13.064], [5.791, 6.153, 13.415], [5.643, 0.678, 13.106], [6.047, 10.146, 10.704], [7.615, 5.301, 8.938], [2.109, 6.927, 8.676], [10.08, 1.79, 8.532], [6.424, 6.628, 10.749], [6.416, 6.373, 9.146], [4.412, 10.348, 8.495], [3.906, 3.559, 8.015], [4.159, 0.345, 6.959], [8.08, 0.063, 12.433], [6.376, 8.514, 12.594], [9.396, 4.462, 7.256], [7.362, 2.6, 12.528], [3.975, 1.186, 10.633], [6.806, 7.455, 6.65], [1.114, 6.364, 7.544], [6.284, 1.548, 9.03], [2.072, 2.208, 9.132], [2.573, 7.153, 5.514], [4.028, 4.717, 9.136], [5.128, 5.672, 8.483], [2.443, 2.923, 11.777], [10.257, 8.396, 9.713], [6.64, 1.864, 7.464], [7.368, 5.939, 6.394], [0.597, 6.725, 13.075], [2.474, 1.78, 10.626], [2.044, 5.869, 15.184], [8.681, 1.586, 12.48], [9.496, 8.738, 6.722], [3.752, 9.564, 6.067], [1.523, 3.654, 7.023], [6.048, 2.273, 13.45], [10.237, 1.016, 10.018], [4.399, 4.196, 10.632], [0.493, 5.216, 5.327], [9.909, 4.785, 11.706], [6.892, 3.44, 7.187], [2.913, 5.188, 12.822], [9.544, 8.254, 8.283], [1.056, 6.641, 5.952], [9.743, 7.393, 10.834], [9.874, 9.947, 10.029], [9.232, 1.921, 10.925], [3.296, 7.754, 7.931], [2.926, 1.389, 6.806], [8.011, 1.134, 7.067], [1.153, 0.881, 10.89], [3.679, 3.985, 12.097], [10.473, 7.84, 5.77], [5.292, 7.533, 6.034], [9.605, 1.288, 7.038], [10.063, 10.273, 6.657], [5.186, 0.557, 9.729], [0.107, 3.94, 6.319], [7.954, 8.522, 6.18], [10.096, 2.412, 5.93], [6.727, 6.9, 12.397], [3.193, 2.327, 18.956], [5.7, 7.333, 17.044], [1.83, 4.034, 20.856], [8.549, 0.533, 22.238], [6.978, 2.326, 17.084], [4.548, 7.539, 20.663], [3.303, 0.535, 22.248], [5.964, 2.285, 21.138], [5.68, 4.171, 16.98], [1.394, 9.389, 16.978], [1.733, 2.282, 17.543], [9.8, 4.037, 20.652], [0.435, 2.338, 19.078], [9.799, 0.536, 20.656], [4.599, 2.289, 22.614], [5.422, 9.306, 18.898], [4.548, 0.539, 20.66], [0.716, 5.785, 21.138], [0.46, 3.97, 17.056], [8.183, 4.099, 16.925], [8.397, 2.289, 18.667], [9.798, 7.536, 20.653], [1.829, 7.537, 20.858], [5.63, 0.636, 16.997], [9.847, 2.288, 22.612], [7.407, 9.286, 22.662], [7.406, 5.781, 22.667], [6.883, 9.218, 16.992], [5.964, 9.285, 21.14], [2.965, 3.818, 16.915], [8.14, 0.548, 16.799], [2.156, 2.286, 22.673], [9.568, 7.534, 18.512], [9.427, 0.53, 18.484], [3.19, 5.775, 18.504], [2.157, 9.286, 22.672], [0.456, 9.324, 18.863], [3.301, 7.536, 22.25], [7.078, 0.535, 20.846], [4.549, 4.043, 20.662], [1.828, 0.536, 20.86], [0.308, 0.832, 17.011], [0.716, 2.285, 21.141], [5.728, 2.322, 18.892], [7.038, 5.768, 17.409], [5.719, 5.728, 19.043], [9.848, 9.282, 22.612], [8.552, 7.532, 22.239], [9.55, 4.035, 18.527], [7.405, 2.283, 22.661], [4.406, 0.664, 18.527], [4.392, 7.461, 18.519], [0.715, 9.285, 21.141], [1.653, 5.636, 17.15], [7.079, 4.035, 20.848], [2.993, 8.246, 17.423], [8.238, 7.449, 16.843], [6.364, 2.303, 15.01], [7.075, 7.533, 20.854], [3.301, 4.035, 22.249], [9.847, 5.783, 22.609], [8.552, 4.033, 22.237], [0.458, 5.738, 18.989], [2.812, 0.472, 17.252], [4.598, 5.786, 22.624], [8.405, 9.259, 18.66], [2.155, 5.786, 22.669], [4.33, 4.036, 18.486], [0.463, 9.385, 15.264], [8.425, 5.801, 18.857], [4.6, 9.288, 22.618], [5.961, 5.783, 21.145], [4.992, 7.905, 14.139], [4.633, 4.817, 14.957], [9.897, 0.574, 15.25], [9.867, 7.823, 15.455], [1.36, 9.252, 13.255], [6.354, 9.222, 15.2], [3.028, 7.783, 13.584], [9.833, 1.815, 13.526], [5.59, 0.351, 15.12], [0.276, 3.385, 12.709], [0.441, 7.368, 17.013], [8.652, 3.957, 10.678]]}, "structure_after_r2SCAN": {"cell_angstrom": [10.5, 10.5, 28.0], "elements": "Si Si O O Si O Si O Si Si O O O O O O Si O O Si O O Si O O O O O Si O O O O Si O O Si Si O O Si O Si Si O O Si Si O O O O O O Si O O O O O O O Si O O Si O Si Si O O Si O O O Hf Hf O Hf Hf O Hf Hf O O O O O O Hf O O O O O O O O O Hf Hf O O O Hf Hf O O O Hf O O O O Hf O Hf O O Hf Hf O Hf Hf Hf Hf O O O O O Hf O Hf O O O O O Hf O O O Hf Li Na Li Li Na O O O Li Li O Li", "tags": "101011110001111000100001101100000001100111100011101010011100011000010001112212221112122122111221222121121112122221211122121121211122221121211122111111111111", "positions_angstrom": [[2.033, 6.578, 13.462], [3.743, 7.962, 6.367], [8.221, 6.747, 12.773], [6.683, 7.696, 8.262], [9.625, 6.324, 12.027], [1.318, 7.98, 9.628], [6.394, 10.053, 12.271], [2.692, 5.612, 9.403], [7.82, 4.75, 7.42], [2.595, 2.684, 7.696], [5.491, 1.182, 6.533], [4.621, 3.319, 13.012], [5.66, 6.149, 13.394], [5.43, 0.744, 12.922], [6.026, 10.136, 10.674], [7.615, 5.301, 8.938], [2.109, 6.927, 8.676], [10.08, 1.79, 8.532], [6.38, 6.576, 10.747], [6.416, 6.373, 9.146], [4.412, 10.348, 8.495], [3.906, 3.559, 8.015], [4.159, 0.345, 6.959], [7.92, 0.081, 12.507], [6.231, 8.492, 12.492], [9.396, 4.462, 7.256], [7.183, 2.62, 12.29], [3.943, 1.205, 10.615], [6.806, 7.455, 6.65], [1.114, 6.364, 7.544], [6.284, 1.548, 9.03], [2.072, 2.208, 9.132], [2.573, 7.153, 5.514], [4.028, 4.717, 9.136], [5.128, 5.672, 8.483], [2.362, 2.976, 11.718], [10.223, 8.364, 9.717], [6.64, 1.864, 7.464], [7.368, 5.939, 6.394], [0.472, 6.766, 12.869], [2.439, 1.79, 10.626], [1.888, 5.99, 14.959], [8.508, 1.6, 12.4], [9.496, 8.738, 6.722], [3.752, 9.564, 6.067], [1.523, 3.654, 7.023], [5.886, 2.32, 13.26], [10.2, 0.998, 10.017], [4.396, 4.188, 10.61], [0.493, 5.216, 5.327], [9.653, 4.772, 11.694], [6.892, 3.44, 7.187], [2.813, 5.303, 12.651], [9.544, 8.254, 8.283], [1.056, 6.641, 5.952], [9.564, 7.34, 10.729], [9.89, 9.917, 10.056], [9.113, 1.845, 10.867], [3.296, 7.754, 7.931], [2.926, 1.389, 6.806], [8.011, 1.134, 7.067], [1.11, 0.903, 10.902], [3.57, 4.054, 12.018], [10.473, 7.84, 5.77], [5.292, 7.533, 6.034], [9.605, 1.288, 7.038], [10.063, 10.273, 6.657], [5.168, 0.57, 9.73], [0.107, 3.94, 6.319], [7.954, 8.522, 6.18], [10.096, 2.412, 5.93], [6.608, 6.899, 12.391], [2.733, 2.37, 18.605], [5.23, 7.376, 16.642], [1.359, 4.093, 20.504], [8.078, 0.592, 21.886], [6.568, 2.386, 16.84], [4.077, 7.598, 20.311], [2.832, 0.594, 21.896], [5.493, 2.344, 20.785], [5.255, 4.19, 16.661], [0.96, 9.447, 16.627], [1.29, 2.33, 17.192], [9.329, 4.096, 20.3], [-0.013, 2.394, 18.716], [9.328, 0.595, 20.304], [4.128, 2.347, 22.262], [4.999, 9.356, 18.538], [4.077, 0.598, 20.308], [0.245, 5.844, 20.786], [0.028, 4.046, 16.697], [7.758, 4.159, 16.608], [7.971, 2.351, 18.367], [9.326, 7.595, 20.301], [1.358, 7.596, 20.506], [5.181, 0.722, 16.673], [9.376, 2.347, 22.26], [6.936, 9.345, 22.31], [6.935, 5.84, 22.315], [6.463, 9.287, 16.715], [5.492, 9.344, 20.788], [2.532, 3.863, 16.577], [7.703, 0.574, 16.54], [1.685, 2.344, 22.321], [9.126, 7.587, 18.159], [9.0, 0.574, 18.163], [2.757, 5.83, 18.169], [1.686, 9.345, 22.32], [0.001, 9.375, 18.509], [2.83, 7.594, 21.898], [6.607, 0.594, 20.494], [4.078, 4.102, 20.31], [1.358, 0.594, 20.508], [-0.131, 0.861, 16.67], [0.245, 2.344, 20.789], [5.262, 2.37, 18.581], [6.602, 5.826, 17.049], [5.279, 5.793, 18.677], [9.377, 9.34, 22.26], [8.081, 7.591, 21.887], [9.115, 4.102, 18.179], [6.934, 2.342, 22.309], [3.944, 0.712, 18.181], [3.968, 7.512, 18.17], [0.244, 9.343, 20.789], [1.226, 5.701, 16.851], [6.608, 4.094, 20.495], [2.548, 8.336, 17.153], [7.793, 7.525, 16.501], [6.257, 2.316, 14.785], [6.604, 7.592, 20.502], [2.83, 4.094, 21.897], [9.376, 5.842, 22.257], [8.081, 4.092, 21.885], [0.007, 5.804, 18.637], [2.372, 0.528, 16.884], [4.127, 5.845, 22.272], [7.953, 9.296, 18.35], [1.684, 5.845, 22.317], [3.883, 4.078, 18.149], [0.104, 9.427, 14.876], [7.977, 5.871, 18.499], [4.129, 9.347, 22.266], [5.49, 5.842, 20.793], [4.81, 7.954, 14.084], [4.176, 4.923, 14.807], [9.537, 0.589, 14.958], [9.42, 7.898, 15.084], [1.207, 9.376, 12.966], [6.019, 9.356, 14.884], [2.871, 7.906, 13.343], [9.603, 1.934, 13.471], [5.211, 0.447, 14.863], [-0.019, 3.498, 12.814], [0.002, 7.417, 16.639], [8.296, 3.913, 10.807]]}, "run_times": ["melt and quench of 2 cells with the learned potential PET-MAD, 64 runs (156 atoms): 2,222 to 4,991 s each on 4 vCPUs (AMD EPYC, Intel Xeon).", "r²SCAN relaxation, 127 runs (156 atoms): 95 to 758 s each on 16 vCPUs (AMD EPYC, Intel Xeon).", "HSE06 single point, 4 runs (156 atoms): 324 to 595 s each on 16 vCPUs (AMD EPYC, Intel Xeon)."]}